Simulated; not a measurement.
{"material": "amorphous Nd₂Zn₂O₅ on Si", "family": "amorphous insulators on silicon, germanium and other cubic channels", "design": {"channel": "Si", "host": "Nd", "guest": "Zn", "share": 0.5, "nitrogen": 0}, "what": "one periodic stack of amorphous Nd₂Zn₂O₅ and Si(001), with two interfaces", "formula": "Nd26Zn26O81Si88", "method": "A stack is periodic, with two abrupt interfaces on Si(001), and has no native oxide, interlayer, hydrogen or fixed charge. The insulator has just enough extra anions to take the electrons of the faces' cut bonds. The insulator was melted and quenched between the faces by the learned potential PET-MAD, with every mass set to 25 u, under restraints that keep the channel whole, its back bonds free of anions, the anions apart and the film unpolarised. Then r²SCAN relaxed it for up to about eight steps at one k-point, with the channel's inner planes held, and lined up the two sides by the potentials at their atoms. The insulator's edges are medians over 6 cells of the glass alone, which PET-MAD quenched and r²SCAN relaxed. They are from PBE0 with 1/ε∞ of exact exchange, in one snapshot of PET-MAD's zero-point and 300 K vibrations. The channel's edges are HSE06's at r²SCAN's lattice, with the valence edge raised as spin–orbit coupling raises r²SCAN's. The code is our DFT code, but for the channel's lattice and spin–orbit shift and the glass's ε∞, which are VASP's.", "check_against_measurements": {"summary": "This method failed its check, against internal photoemission from one group on 12 channels and photoemission from seven groups on silicon. Between channels, a change in the insulator's conduction edge over the channel's valence edge was 0.68 eV off (root mean square), where 0.5 was allowed and predicting no change gives 0.70. A change of insulator was 0.69 eV off for electrons, against 0.64, and 0.87 for holes, against 0.92. Without silica, both were about twice as far off as predicting no change. Against internal photoemission, the conduction edges of insulators other than silica lay 0.5 eV too low on silicon, on average, and 0.5 eV too high on germanium. Barriers for holes were 0.7 eV too high on average, and Al₂O₃'s and HfO₂'s on silicon 0.9 to 2.3 eV too high. Nine of the alloy channels weren't compared, SiGe among them. The channel's gap, which the barrier for electrons subtracts, is unchecked, as are the density, the permittivity and the bonds.", "properties": {}}, "known_limit": "Where our DFT code holds a lanthanide's 4f shell in the core, it uses pslibrary's PAW files with an added f projector. That projector was set by agreement with VASP, so a repeat in VASP isn't wholly independent.", "caveats": ["The potential feels no long-range field, and it sets where the ions near the interface end up, and so the interface's dipole. Melting eight pairs again in r²SCAN moved their mean barriers by up to 0.7 eV, and the standard errors leave that out.", "A stack has a gap if r²SCAN gives it over 0.3 eV at its one k-point. The others are averaged in, and the mean is unsound if they are the majority.", "The learned potential treated Nd as La. DFT has Nd with its 4f shell in the core, so the edges leave out any 4f levels.", "By our own rule, a cell is partly crystallised if its cations' strongest Bragg peak is over half a perfect crystal's. Glassy ones have 0.15 to 0.4 of it, and some lie between.", "The hybrid's gaps of these glasses can miss those of real films by about 2 eV either way. Silica's is 9.9 eV against a measured 8.9 (Afanas'ev and Stesmans, 2000)."], "this_stack": {"electron_barrier_ev": 0.748, "hole_barrier_ev": 2.456, "r2scan_gap_at_one_k_point_ev": 1.051}, "mean_of_all_stacks": {"electron_barrier_ev": 0.673, "hole_barrier_ev": 2.53, "percent_with_a_gap": 70.0}, "partly_crystallised": false, "strongest_bragg_peak_of_the_cations": 0.214, "mean_atom_of_the_channel_faces": {"bonds_to_insulator_anions": 2.062, "bonds_to_insulator_cations": 0.062, "bonds_along_the_face": 0.0, "share_with_under_four_bonds": 0.0}, "largest_force_left_ev_angstrom": 0.155, "quench_ps": 15.0, "structure_from_learned_potential": {"lattice_angstrom": [[10.88, 0.0, 0.0], [0.0, 10.88, 0.0], [0.0, 0.0, 32.27]], "sites_fractional": [["Si", 0.0294, 0.0004, 0.4218], ["Si", 0.2311, 0.2131, 0.4211], ["Si", 0.9812, 0.4735, 0.4207], ["Si", 0.2684, 0.7605, 0.4243], ["Si", 0.4842, 0.9573, 0.4223], ["Si", 0.7811, 0.2628, 0.4163], ["Si", 0.5273, 0.5204, 0.423], ["Si", 0.7308, 0.7289, 0.423], ["Si", 0.129, 0.3665, 0.3803], ["Si", 0.3806, 0.1122, 0.3811], ["Si", 0.1333, 0.8656, 0.3788], ["Si", 0.3785, 0.621, 0.3812], ["Si", 0.6275, 0.3726, 0.3801], ["Si", 0.8846, 0.1123, 0.3794], ["Si", 0.6251, 0.863, 0.3785], ["Si", 0.8752, 0.6221, 0.3811], ["Si", 0.0007, 0.2465, 0.337], ["Si", 0.2513, 0.9973, 0.3369], ["Si", 0.9992, 0.7474, 0.338], ["Si", 0.2508, 0.4979, 0.3385], ["Si", 0.4989, 0.2476, 0.3386], ["Si", 0.7488, 0.9967, 0.3381], ["Si", 0.4968, 0.7457, 0.3364], ["Si", 0.7499, 0.5003, 0.3373], ["Si", 0.125, 0.125, 0.295], ["Si", 0.375, 0.375, 0.295], ["Si", 0.125, 0.625, 0.295], ["Si", 0.375, 0.875, 0.295], ["Si", 0.625, 0.125, 0.295], ["Si", 0.875, 0.375, 0.295], ["Si", 0.625, 0.625, 0.295], ["Si", 0.875, 0.875, 0.295], ["Si", 0.0, 0.0, 0.2529], ["Si", 0.25, 0.25, 0.2529], ["Si", 0.0, 0.5, 0.2529], ["Si", 0.25, 0.75, 0.2529], ["Si", 0.5, 0.0, 0.2529], ["Si", 0.75, 0.25, 0.2529], ["Si", 0.5, 0.5, 0.2529], ["Si", 0.75, 0.75, 0.2529], ["Si", 0.125, 0.375, 0.2107], ["Si", 0.375, 0.125, 0.2107], ["Si", 0.125, 0.875, 0.2107], ["Si", 0.375, 0.625, 0.2107], ["Si", 0.625, 0.375, 0.2107], ["Si", 0.875, 0.125, 0.2107], ["Si", 0.625, 0.875, 0.2107], ["Si", 0.875, 0.625, 0.2107], ["Si", 0.0, 0.25, 0.1686], ["Si", 0.25, 0.0, 0.1686], ["Si", 0.0, 0.75, 0.1686], ["Si", 0.25, 0.5, 0.1686], ["Si", 0.5, 0.25, 0.1686], ["Si", 0.75, 0.0, 0.1686], ["Si", 0.5, 0.75, 0.1686], ["Si", 0.75, 0.5, 0.1686], ["Si", 0.125, 0.125, 0.1264], ["Si", 0.375, 0.375, 0.1264], ["Si", 0.125, 0.625, 0.1264], ["Si", 0.375, 0.875, 0.1264], ["Si", 0.625, 0.125, 0.1264], ["Si", 0.875, 0.375, 0.1264], ["Si", 0.625, 0.625, 0.1264], ["Si", 0.875, 0.875, 0.1264], ["Si", 0.9993, 0.0037, 0.0844], ["Si", 0.2531, 0.2512, 0.0832], ["Si", 0.9983, 0.5022, 0.0833], ["Si", 0.2496, 0.7519, 0.0833], ["Si", 0.4959, 0.0055, 0.0823], ["Si", 0.7465, 0.2575, 0.0825], ["Si", 0.5071, 0.4938, 0.0851], ["Si", 0.7471, 0.7519, 0.0848], ["Si", 0.1312, 0.3828, 0.0417], ["Si", 0.3823, 0.1398, 0.037], ["Si", 0.1229, 0.8801, 0.041], ["Si", 0.3863, 0.6245, 0.0455], ["Si", 0.6134, 0.3696, 0.0372], ["Si", 0.8847, 0.1409, 0.0419], ["Si", 0.6239, 0.8779, 0.0418], ["Si", 0.87, 0.6282, 0.0418], ["Si", 0.0375, 0.2405, 0.9969], ["Si", 0.2327, 0.0254, 0.0008], ["Si", 0.9633, 0.784, 0.0017], ["Si", 0.27, 0.5014, 0.0022], ["Si", 0.4514, 0.2822, 0.977], ["Si", 0.7681, 0.9985, 0.0057], ["Si", 0.5234, 0.7243, 0.001], ["Si", 0.7293, 0.5182, 0.9993], ["Zn", 0.7633, 0.766, 0.5679], ["Zn", 0.0288, 0.2678, 0.7795], ["Nd", 0.1232, 0.8846, 0.8121], ["O", 0.1582, 0.5001, 0.88], ["O", 0.1296, 0.5414, 0.7251], ["O", 0.8974, 0.9593, 0.7157], ["O", 0.8774, 0.5741, 0.8728], ["O", 0.9244, 0.4223, 0.7898], ["O", 0.8041, 0.661, 0.7192], ["O", 0.57, 0.3304, 0.9482], ["O", 0.8716, 0.2464, 0.8668], ["O", 0.4459, 0.1189, 0.5375], ["O", 0.9163, 0.863, 0.5652], ["Nd", 0.6022, 0.5434, 0.5382], ["Nd", 0.8645, 0.4997, 0.6074], ["Nd", 0.7055, 0.8406, 0.7459], ["Zn", 0.8687, 0.6677, 0.8198], ["O", 0.783, 0.7967, 0.4638], ["O", 0.1496, 0.8316, 0.6464], ["O", 0.1839, 0.7867, 0.9017], ["Zn", 0.8906, 0.0398, 0.5695], ["O", 0.8761, 0.3982, 0.6743], ["Zn", 0.5359, 0.4026, 0.6401], ["Zn", 0.2457, 0.9647, 0.9], ["Zn", 0.7597, 0.8843, 0.8501], ["O", 0.7515, 0.2096, 0.7454], ["O", 0.0152, 0.0896, 0.7954], ["O", 0.8806, 0.3665, 0.4314], ["Nd", 0.5276, 0.9749, 0.9298], ["O", 0.417, 0.6548, 0.5622], ["O", 0.3924, 0.1857, 0.9412], ["O", 0.3118, 0.272, 0.71], ["O", 0.7912, 0.4783, 0.9544], ["O", 0.1894, 0.8905, 0.7442], ["Nd", 0.3574, 0.5074, 0.7135], ["Zn", 0.774, 0.7266, 0.6619], ["Zn", 0.0093, 0.8335, 0.9078], ["Zn", 0.5363, 0.9795, 0.6543], ["O", 0.9995, 0.9304, 0.4654], ["O", 0.2572, 0.3963, 0.5413], ["O", 0.9333, 0.9154, 0.8648], ["Nd", 0.5159, 0.1946, 0.7136], ["O", 0.9837, 0.7315, 0.9544], ["O", 0.2904, 0.2674, 0.4633], ["O", 0.5045, 0.8742, 0.766], ["O", 0.0797, 0.6484, 0.5622], ["Nd", 0.1415, 0.5321, 0.8001], ["O", 0.4287, 0.2639, 0.6173], ["O", 0.6404, 0.8423, 0.6742], ["O", 0.4572, 0.6121, 0.8731], ["O", 0.2617, 0.7196, 0.8208], ["Nd", 0.4935, 0.7158, 0.6341], ["Zn", 0.8527, 0.1639, 0.4997], ["O", 0.2145, 0.7034, 0.4667], ["O", 0.7052, 0.7252, 0.8158], ["O", 0.0326, 0.5224, 0.4648], ["O", 0.3916, 0.3287, 0.8602], ["O", 0.7088, 0.0639, 0.9652], ["O", 0.939, 0.6797, 0.644], ["O", 0.8692, 0.8963, 0.9901], ["O", 0.6969, 0.6574, 0.612], ["O", 0.1341, 0.1302, 0.9833], ["Zn", 0.2709, 0.9502, 0.6314], ["O", 0.7386, 0.0601, 0.5316], ["O", 0.6429, 0.8281, 0.8911], ["O", 0.6305, 0.6276, 0.9823], ["O", 0.4057, 0.5227, 0.6418], ["O", 0.1517, 0.4025, 0.6393], ["Zn", 0.6955, 0.9218, 0.4974], ["Zn", 0.2729, 0.7588, 0.9556], ["Zn", 0.8684, 0.0658, 0.7629], ["Zn", 0.0362, 0.7805, 0.603], ["O", 0.2821, 0.9465, 0.9607], ["O", 0.3883, 0.009, 0.6912], ["Nd", 0.2604, 0.1845, 0.5641], ["Zn", 0.5034, 0.2563, 0.8956], ["Zn", 0.0586, 0.4026, 0.6908], ["O", 0.0347, 0.241, 0.719], ["O", 0.0067, 0.7189, 0.7896], ["O", 0.2245, 0.9752, 0.5426], ["O", 0.9999, 0.3054, 0.9525], ["O", 0.999, 0.1417, 0.5289], ["O", 0.5462, 0.9963, 0.4662], ["O", 0.8451, 0.1672, 0.6061], ["O", 0.6402, 0.1215, 0.658], ["O", 0.1275, 0.1109, 0.4353], ["O", 0.746, 0.995, 0.8032], ["Nd", 0.9742, 0.7076, 0.5034], ["O", 0.2059, 0.5951, 0.9686], ["O", 0.4544, 0.7684, 0.9588], ["Nd", 0.7718, 0.2486, 0.9329], ["Zn", 0.3699, 0.8585, 0.7269], ["O", 0.3737, 0.8632, 0.4389], ["Nd", 0.0413, 0.7455, 0.7066], ["Nd", 0.418, 0.884, 0.5331], ["O", 0.4687, 0.4696, 0.4662], ["Nd", 0.2086, 0.2796, 0.8892], ["O", 0.6317, 0.6213, 0.4387], ["Nd", 0.6651, 0.1913, 0.8178], ["Nd", 0.0106, 0.5284, 0.9314], ["Nd", 0.244, 0.5419, 0.5923], ["Nd", 0.5149, 0.2245, 0.4795], ["O", 0.5718, 0.4043, 0.7016], ["Zn", 0.3413, 0.2953, 0.7973], ["O", 0.3695, 0.4787, 0.7873], ["O", 0.6178, 0.8082, 0.5369], ["Zn", 0.4812, 0.4719, 0.8346], ["O", 0.1389, 0.0826, 0.8771], ["O", 0.6301, 0.1381, 0.8881], ["Zn", 0.9713, 0.1004, 0.8551], ["O", 0.7337, 0.2019, 0.4591], ["Zn", 0.2802, 0.2813, 0.65], ["Zn", 0.2751, 0.6386, 0.8762], ["Zn", 0.8411, 0.4138, 0.8427], ["Nd", 0.1838, 0.0875, 0.7097], ["Nd", 0.8513, 0.1583, 0.6741], ["O", 0.8151, 0.6012, 0.5393], ["O", 0.672, 0.4102, 0.6025], ["Nd", 0.6592, 0.6114, 0.8988], ["O", 0.4317, 0.9167, 0.6077], ["O", 0.4828, 0.2037, 0.7847], ["Nd", 0.2476, 0.4802, 0.4791], ["O", 0.4011, 0.9517, 0.8735], ["O", 0.1717, 0.31, 0.814], ["O", 0.3916, 0.7072, 0.699], ["O", 0.656, 0.422, 0.8481], ["O", 0.3491, 0.396, 0.9766], ["Nd", 0.7716, 0.449, 0.7315], ["Zn", 0.0885, 0.002, 0.51], ["Nd", 0.6255, 0.1949, 0.5834], ["O", 0.1995, 0.1162, 0.6354], ["O", 0.6052, 0.3358, 0.5265], ["Nd", 0.4735, 0.8005, 0.8294]]}, "structure_after_r2scan": {"lattice_angstrom": [[10.88, 0.0, 0.0], [0.0, 10.88, 0.0], [0.0, 0.0, 32.27]], "sites_fractional": [["Si", 0.0333, 0.9996, 0.4253], ["Si", 0.2325, 0.2144, 0.4228], ["Si", 0.98, 0.4797, 0.4227], ["Si", 0.2741, 0.7604, 0.425], ["Si", 0.4819, 0.9637, 0.4225], ["Si", 0.7804, 0.2694, 0.4165], ["Si", 0.527, 0.5231, 0.423], ["Si", 0.73, 0.732, 0.4244], ["Si", 0.1287, 0.3699, 0.3823], ["Si", 0.3785, 0.1156, 0.381], ["Si", 0.1334, 0.8655, 0.3806], ["Si", 0.3814, 0.624, 0.3805], ["Si", 0.628, 0.3763, 0.3797], ["Si", 0.8854, 0.1133, 0.382], ["Si", 0.6251, 0.8669, 0.3795], ["Si", 0.875, 0.6253, 0.3819], ["Si", 0.0013, 0.2467, 0.3382], ["Si", 0.2502, 0.9968, 0.3372], ["Si", 1.0, 0.7488, 0.3383], ["Si", 0.2514, 0.4987, 0.3389], ["Si", 0.4994, 0.2491, 0.3385], ["Si", 0.7506, 0.9989, 0.3387], ["Si", 0.4995, 0.7485, 0.3363], ["Si", 0.7513, 0.5027, 0.3372], ["Si", 0.125, 0.125, 0.295], ["Si", 0.375, 0.375, 0.295], ["Si", 0.125, 0.625, 0.295], ["Si", 0.375, 0.875, 0.295], ["Si", 0.625, 0.125, 0.295], ["Si", 0.875, 0.375, 0.295], ["Si", 0.625, 0.625, 0.295], ["Si", 0.875, 0.875, 0.295], ["Si", 0.0, 0.0, 0.2529], ["Si", 0.25, 0.25, 0.2529], ["Si", 0.0, 0.5, 0.2529], ["Si", 0.25, 0.75, 0.2529], ["Si", 0.5, 0.0, 0.2529], ["Si", 0.75, 0.25, 0.2529], ["Si", 0.5, 0.5, 0.2529], ["Si", 0.75, 0.75, 0.2529], ["Si", 0.125, 0.375, 0.2107], ["Si", 0.375, 0.125, 0.2107], ["Si", 0.125, 0.875, 0.2107], ["Si", 0.375, 0.625, 0.2107], ["Si", 0.625, 0.375, 0.2107], ["Si", 0.875, 0.125, 0.2107], ["Si", 0.625, 0.875, 0.2107], ["Si", 0.875, 0.625, 0.2107], ["Si", 0.0, 0.25, 0.1686], ["Si", 0.25, 0.0, 0.1686], ["Si", 0.0, 0.75, 0.1686], ["Si", 0.25, 0.5, 0.1686], ["Si", 0.5, 0.25, 0.1686], ["Si", 0.75, 0.0, 0.1686], ["Si", 0.5, 0.75, 0.1686], ["Si", 0.75, 0.5, 0.1686], ["Si", 0.125, 0.125, 0.1264], ["Si", 0.375, 0.375, 0.1264], ["Si", 0.125, 0.625, 0.1264], ["Si", 0.375, 0.875, 0.1264], ["Si", 0.625, 0.125, 0.1264], ["Si", 0.875, 0.375, 0.1264], ["Si", 0.625, 0.625, 0.1264], ["Si", 0.875, 0.875, 0.1264], ["Si", 0.9981, 0.0031, 0.0839], ["Si", 0.2503, 0.2512, 0.0838], ["Si", 0.9963, 0.5024, 0.083], ["Si", 0.2473, 0.7529, 0.0832], ["Si", 0.4934, 0.0054, 0.0824], ["Si", 0.7454, 0.2569, 0.0824], ["Si", 0.5046, 0.4954, 0.0848], ["Si", 0.7452, 0.7526, 0.0845], ["Si", 0.1258, 0.3797, 0.0415], ["Si", 0.3749, 0.1365, 0.038], ["Si", 0.1182, 0.8764, 0.0399], ["Si", 0.3794, 0.6229, 0.0451], ["Si", 0.6129, 0.3705, 0.037], ["Si", 0.8787, 0.1368, 0.0416], ["Si", 0.6196, 0.8762, 0.0413], ["Si", 0.8641, 0.6256, 0.0411], ["Si", 0.0272, 0.239, 0.9967], ["Si", 0.225, 0.0261, 0.0005], ["Si", 0.9571, 0.7792, 0.0009], ["Si", 0.2648, 0.4965, 0.0014], ["Si", 0.462, 0.2845, 0.9821], ["Si", 0.7634, 0.9947, 0.004], ["Si", 0.5156, 0.7237, 0.0003], ["Si", 0.7218, 0.5197, 0.9974], ["Zn", 0.75, 0.7809, 0.5699], ["Zn", 0.001, 0.2683, 0.7734], ["Nd", 0.1034, 0.8957, 0.8124], ["O", 0.1306, 0.4975, 0.8752], ["O", 0.1054, 0.5615, 0.7252], ["O", 0.8571, 0.9614, 0.7173], ["O", 0.8565, 0.5723, 0.8726], ["O", 0.9058, 0.4271, 0.7872], ["O", 0.7828, 0.6724, 0.7221], ["O", 0.5664, 0.3416, 0.9472], ["O", 0.8527, 0.2487, 0.8671], ["O", 0.4507, 0.1218, 0.5397], ["O", 0.9055, 0.8722, 0.5642], ["Nd", 0.5952, 0.5499, 0.5464], ["Nd", 0.8531, 0.5306, 0.6123], ["Nd", 0.6751, 0.841, 0.7505], ["Zn", 0.8514, 0.6719, 0.8207], ["O", 0.7821, 0.8003, 0.4658], ["O", 0.1096, 0.8902, 0.6507], ["O", 0.1704, 0.7872, 0.9027], ["Zn", 0.8763, 0.0496, 0.5705], ["O", 0.8648, 0.4134, 0.6752], ["Zn", 0.5336, 0.4204, 0.6423], ["Zn", 0.2305, 0.9678, 0.9004], ["Zn", 0.7362, 0.884, 0.8515], ["O", 0.7266, 0.2178, 0.746], ["O", 0.9836, 0.0975, 0.7959], ["O", 0.8794, 0.372, 0.4334], ["Nd", 0.5127, 0.9753, 0.9295], ["O", 0.4029, 0.6785, 0.5648], ["O", 0.4135, 0.1716, 0.9503], ["O", 0.2975, 0.2844, 0.7125], ["O", 0.7818, 0.4785, 0.9523], ["O", 0.1613, 0.9066, 0.7443], ["Nd", 0.3202, 0.5269, 0.7071], ["Zn", 0.7504, 0.751, 0.6661], ["Zn", 0.9948, 0.8268, 0.9068], ["Zn", 0.5085, 0.9958, 0.6578], ["O", 0.0101, 0.927, 0.4693], ["O", 0.248, 0.4116, 0.5424], ["O", 0.9137, 0.9107, 0.8646], ["Nd", 0.5059, 0.2134, 0.7157], ["O", 0.9762, 0.7217, 0.9539], ["O", 0.2944, 0.2673, 0.4653], ["O", 0.4747, 0.8465, 0.7677], ["O", 0.0612, 0.658, 0.5708], ["Nd", 0.1232, 0.5471, 0.7969], ["O", 0.4228, 0.2845, 0.6152], ["O", 0.6096, 0.8531, 0.679], ["O", 0.436, 0.6056, 0.8707], ["O", 0.2379, 0.7261, 0.8218], ["Nd", 0.4752, 0.7355, 0.6356], ["Zn", 0.8406, 0.1742, 0.5002], ["O", 0.2274, 0.6969, 0.4675], ["O", 0.685, 0.7245, 0.8167], ["O", 0.0289, 0.5338, 0.4668], ["O", 0.3723, 0.3285, 0.8621], ["O", 0.7024, 0.0598, 0.9634], ["O", 0.9162, 0.707, 0.6486], ["O", 0.8659, 0.8935, 0.9879], ["O", 0.6807, 0.6747, 0.6141], ["O", 0.1231, 0.1281, 0.9831], ["Zn", 0.2314, 0.9641, 0.6149], ["O", 0.7253, 0.074, 0.5324], ["O", 0.6205, 0.8189, 0.8913], ["O", 0.621, 0.6271, 0.9802], ["O", 0.4041, 0.5394, 0.6396], ["O", 0.1689, 0.4397, 0.6493], ["Zn", 0.6887, 0.9322, 0.4976], ["Zn", 0.2603, 0.7563, 0.9556], ["Zn", 0.8358, 0.0662, 0.7659], ["Zn", 0.0167, 0.8007, 0.6081], ["O", 0.2737, 0.9489, 0.9598], ["O", 0.3816, 0.03, 0.7001], ["Nd", 0.2776, 0.2053, 0.565], ["Zn", 0.4774, 0.2563, 0.8999], ["Zn", 0.0426, 0.409, 0.6915], ["O", 0.0204, 0.2357, 0.7134], ["O", 0.9862, 0.7304, 0.7894], ["O", 0.2159, 0.9879, 0.5516], ["O", 0.9793, 0.3043, 0.9535], ["O", 0.9848, 0.1495, 0.5295], ["O", 0.5436, 0.0091, 0.4659], ["O", 0.828, 0.166, 0.6099], ["O", 0.6186, 0.1351, 0.6591], ["O", 0.1298, 0.1122, 0.4379], ["O", 0.7114, 0.9974, 0.8046], ["Nd", 0.9607, 0.7106, 0.5081], ["O", 0.1985, 0.5843, 0.966], ["O", 0.4418, 0.7719, 0.9596], ["Nd", 0.7537, 0.2471, 0.9316], ["Zn", 0.3454, 0.8664, 0.7281], ["O", 0.3735, 0.8688, 0.4401], ["Nd", 0.011, 0.7654, 0.7118], ["Nd", 0.4144, 0.8922, 0.5368], ["O", 0.4609, 0.4697, 0.4645], ["Nd", 0.1794, 0.2821, 0.8705], ["O", 0.6296, 0.6248, 0.4396], ["Nd", 0.6361, 0.199, 0.8199], ["Nd", 0.9941, 0.5207, 0.9301], ["Nd", 0.2392, 0.5553, 0.5919], ["Nd", 0.5156, 0.2305, 0.4819], ["O", 0.5578, 0.4201, 0.7029], ["Zn", 0.3132, 0.3085, 0.7772], ["O", 0.3415, 0.4906, 0.7817], ["O", 0.6097, 0.821, 0.5373], ["Zn", 0.45, 0.4639, 0.8312], ["O", 0.1229, 0.0722, 0.8699], ["O", 0.6102, 0.1402, 0.8879], ["Zn", 0.9448, 0.0971, 0.8556], ["O", 0.7242, 0.2127, 0.459], ["Zn", 0.2788, 0.2966, 0.6514], ["Zn", 0.2521, 0.6354, 0.8758], ["Zn", 0.8235, 0.4146, 0.8405], ["Nd", 0.1732, 0.0827, 0.7], ["Nd", 0.8275, 0.1575, 0.6785], ["O", 0.8024, 0.6113, 0.5423], ["O", 0.6688, 0.4252, 0.6037], ["Nd", 0.6403, 0.6015, 0.8957], ["O", 0.4105, 0.9278, 0.6098], ["O", 0.4622, 0.2182, 0.7849], ["Nd", 0.2451, 0.4805, 0.4781], ["O", 0.3867, 0.954, 0.8735], ["O", 0.1514, 0.3207, 0.803], ["O", 0.3412, 0.7274, 0.6918], ["O", 0.6366, 0.4214, 0.8444], ["O", 0.3519, 0.3915, 0.98], ["Nd", 0.7556, 0.461, 0.7315], ["Zn", 0.0804, 0.0101, 0.5164], ["Nd", 0.6222, 0.2089, 0.5857], ["O", 0.2025, 0.1417, 0.6306], ["O", 0.594, 0.348, 0.5298], ["Nd", 0.4513, 0.7952, 0.8337]]}, "definitions": "The barrier for holes is the channel's valence edge less the insulator's, and that for electrons is the insulator's conduction edge less the channel's. By our own rule, the glass's valence edge passes over one filled level for every 20 anions, which in oxides usually puts it 0.2 to 0.7 eV under the highest, and with nitrogen can put it further. Its conduction edge passes over up to as many empty levels that are spread over fewer than ten atoms.", "run_times": ["r²SCAN and HSE06 on the channel's crystal in our DFT code (8 atoms): 26 s on 16 vCPUs (Intel Xeon).", "melt, quench and vibrations of the glass with PET-MAD, 6 runs (108 atoms): 2,023 to 2,777 s each on 4 vCPUs (AMD EPYC).", "r²SCAN relaxation of the glass in our DFT code, 6 runs (108 atoms): 214 to 611 s each on 16 vCPUs (AMD EPYC, Intel Xeon).", "levels of the glass in our DFT code, once with HSE06 and twice with dielectric-dependent PBE0, 6 runs (108 atoms): 543 to 643 s each on 16 vCPUs (Intel Xeon).", "melt and quench of the insulator on the channel with PET-MAD, 10 runs (221 atoms): 904 to 1,437 s each on 16 vCPUs (AMD EPYC).", "r²SCAN relaxation of the stack in our DFT code, 10 runs (221 atoms): 202 to 456 s each on 16 vCPUs (AMD EPYC, Intel Xeon)."]}